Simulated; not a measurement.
{"formula": "CaPd3Ti4O12", "space_group": "Im-3", "property": "surface energy and band edges", "of": {"face": "(2 1 1)", "terminations": ["O, with O at 0.19 Å, O at 0.39 Å and Pd2Ti2 at 0.47 Å beneath it as cut", "O, with O at 0.36 Å, O at 0.52 Å and CaPdTi2 at 0.71 Å beneath it as cut"]}, "method": {"name": "r²SCAN on a slab", "program": "dft"}, "notes": ["The cut breaks 11.6 Ti–O (1.98 Å), 7.3 Ca–O (2.58 Å) and 4.4 Pd–O (2.04 Å) bonds per nm², besides 7.3 Pd–O (2.86 Å) contacts, for the two new faces together.", "The slab's two sides differ, so its energy and stress are their means, and any pair of numbers is in the order of the terminations.", "The slab is bare and stoichiometric. A learned potential (PET-OMat) chose its cut and starting positions, from which r²SCAN relaxed it, with its middle held.", "The remaining notes are on the crystal's structure and ground state.", "The measured crystal that matches it was made under high pressure, and may be only metastable at normal pressure."], "caution": "Some of these results are doubtful; see the notes after them.", "structure": {"cell": {"a": 7.494}, "sites": [["Ca", "2a", 0, 0, 0], ["Pd", "6b", 0, 0.5, 0.5], ["Ti", "8c", 0.25, 0.25, 0.25], ["O", "24g", 0, 0.179, 0.2947]], "relaxed_in": "r²SCAN", "starting_structure": "a measured one from the Crystallography Open Database", "slab": {"atoms": 120, "thickness_A": 18.4, "surface_cell": {"a": 6.49, "b": 10.6, "gamma": 90.0}}}, "values": {"mean_surface_energy_J_per_m2": null, "ionisation_energy_eV": null, "electron_affinity_eV": null}, "ground_state": {"method": "r²SCAN", "program": "dft", "energy_above_hull_meV_per_atom": 80, "magnetic_order": "none"}, "notes_on_the_results": {"notes": ["More than 3.5 Å below the face, neighbouring atoms move 0.5 Å against each other as the slab relaxes, so it may no longer be a piece of this crystal. So its figures are unreliable, and none is given as a value.", "The remaining notes are on the crystal's structure and ground state.", "In our tests on compounds of Rh, Ir, Pd, Pt or Au with oxygen or a halogen, so narrow a gap in r²SCAN was typically 45 to 65% narrower than HSE06's, which may itself be too wide."], "on_the_method": {"known_error": "None applies, since it gives no value."}}, "run_times": {"this_property": ["The learned potential PET-OMat, first guess at the structure, which DFT may not use (20 atoms): 7 s on 4 vCPUs (Intel Xeon).", "The learned potential PET-OMat, screening and relaxations of candidate slabs, 5 runs: from 95 s (at most 128 atoms, 1 face) to 8.7 min (at most 128 atoms, 7 faces) on 16 vCPUs (AMD EPYC), summing to 22 min.", "r²SCAN single point, 22 runs: from 21 s (20 atoms, 165 k-points) to 29 min (160 atoms, 64 k-points, cell with vacuum) on 16 vCPUs, summing to 1.8 h.", "r²SCAN single point, 4 runs: from 33 s (20 atoms, 144 k-points) to 48 s (20 atoms, 240 k-points) on 4 vCPUs, summing to 2.7 min.", "r²SCAN relaxation in a fixed cell, 6 runs (cell with vacuum): from 36 s (40 atoms, 16 k-points, 6 steps) to 4.5 min (160 atoms, 9 k-points, 7 steps) on 16 vCPUs (AMD EPYC), summing to 13 min.", "r²SCAN single point with band energies, 3 runs (cell with vacuum): from 52 s (60 atoms, 25 k-points, bands at 13 k-points) to 4.8 min (160 atoms, 16 k-points, bands at 15 k-points) on 16 vCPUs (AMD EPYC), summing to 9.4 min.", "r²SCAN single point with band energies (20 atoms, 5×5×5 k-mesh, bands at 1 k-point): 9 s on 4 vCPUs (AMD EPYC).", "HSE06 single point with band energies (20 atoms, 5×5×5 k-mesh, bands at 2 k-points): 36 s on 16 vCPUs (AMD EPYC).", "HSE06 single point, 2 runs (9 k-points, cell with vacuum): 73 s (40 atoms) and 7.8 min (100 atoms) on 16 vCPUs.", "Together these used 42 vCPU-hours.", "These runs were for 6 cuts of its faces together."]}}